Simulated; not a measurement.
{"material": "amorphous SiO₂/largely crystalline HfO₂ with an oxide layer of 50% Mo and 50% Tm", "family": "dipole layers between amorphous silica and largely crystalline hafnia", "design": {"dopant": "Mo", "codopant": "Tm", "share": 50}, "added_cations_1e14_per_cm2": {"Mo": 3.63, "Tm": 3.63}, "method": "Learned potentials made this structure. NEP89 quenched the two films, and PET-MAD relaxed them, and then, with every mass set to 25 u, melted the middle of the stack at 5000 K, held it at 3200 K for 4.5 ps, cooled it to 1400 K in 9 ps and then to 100 K, and relaxed it. r²SCAN in our DFT code at 500 eV (PAW, Γ point, dipole correction) then relaxed it for up to 12 steps, towards 0.12 eV/Å. Atoms tagged 0 stayed where the potentials put them, and those tagged 2 moved as one body. The undoped stacks' and crystalline oxides' values were calculated beforehand in our DFT code, with the same PAW files. A threshold shift is the vacuum step of a blank, which is the same stack with a layer of HfO₂, less this stack's. The learned potential is poor for open 4f shells, so it melted Lu in place of Tm, and only the DFT relaxation tells the two apart. There Tm is trivalent, with its 4f electrons held in the core, so their levels are left out of the gap.", "check_against_measurements": "This method missed its check: for six elements, differences between mean shifts were 0.32 V off, where 0.25 was allowed and predicting no change gives 0.44. That supports a large change's direction, and not its size. The other quantities are unchecked. No measured shift was compared for Mo. No measured shift was compared for Tm.", "limits": "There is no silicon channel, gate metal or fixed charge, and the layer was put at the interface by hand. The potentials have no explicit long-range electrostatics. PET-MAD's energies favour large dipoles more than r²SCAN's do, so it probably exaggerates differences between layers. The slab's free faces can set its gap. The melt's height is fixed by an assumed volume for each oxide, which the added thickness mostly repeats.", "note": "This is one small glass. Its step scatters from glass to glass by 0.6 to 1.2 V, depending on the layer, so only the mean of many is a prediction. A state's shares are as our DFT code divides it among the atoms, and another division would give other shares.", "caution": "Some of these results are doubtful; see the notes after them.", "zero_of_the_shifts": "The blank only adds HfO₂ to HfO₂, which should shift nothing, yet its vacuum step lies 0.26 ± 0.05 V from that of the stack with no layer, for an unknown cause. So the zero of these shifts is unsure by about that much, and those from the blank were mostly more negative than the measured ones. This layer's mean shift is negative from the blank and positive from the stack with no layer, so the calculation doesn't show which way it moves a threshold.", "threshold_shift_of_all_cells_V": {"mean": -0.023, "standard_error": 0.073, "cells": 126, "mean_from_the_stack_with_no_layer": 0.239}, "r2SCAN": {"vacuum_step_hafnia_less_silica_eV": -0.864, "slab_gap_eV": 2.221, "highest_filled_state_shares": {"Si": 0.0, "O": 0.95, "Hf": 0.05, "Mo": 0.0, "Tm": 0.0}, "lowest_empty_state_shares": {"Si": 0.0, "O": 0.39, "Hf": 0.02, "Mo": 0.58, "Tm": 0.01}, "threshold_shift_V": -0.532, "largest_force_left_eV_per_angstrom": 0.076, "dopants": {"Mo": {"effective_coordination_number": 4.46, "oxygen_bond_angstrom": 1.819, "share_of_its_oxygens_on_Si": 0.0, "share_of_its_oxygens_on_Hf": 0.61}, "Tm": {"effective_coordination_number": 5.18, "oxygen_bond_angstrom": 2.206, "share_of_its_oxygens_on_Si": 0.35, "share_of_its_oxygens_on_Hf": 0.24}}, "Si_O_Si_bridges": 46, "oxygens_on_one_Si": 4, "O_O_bonds": 0}, "structure_from_the_learned_potentials": {"cell_angstrom": [10.5, 10.5, 30.0], "elements": "Si O O Si O O O O O O O O O O Si O O O O Si O Si O Si O O O Si O O Si O Si Si O O O O O Si O O Si Si Si Si Si O O O O O O Si Si O O O Si Si Si Si O O O O O O Si Si O O O O Hf O O Hf Hf O O Hf O O O O O Hf Hf O O Hf Hf O O Hf O O O O O Hf O O O Hf Hf Hf O O Hf O O O Hf O O O O O O O O Hf O Hf Hf Hf Hf O O O O O O O O Hf Hf Hf Hf O O O O Mo O O Mo O Mo O O O Mo O O O O Tm Tm O O Tm O O O O Tm O", "tags": "10011111001101001000000010101101100110010001010000011001001111001111100122122122222111111222112121112121222112121222112211221121211122121222111111111111111111111111111111", "positions_angstrom": [[5.304, 5.26, 9.932], [6.033, 1.217, 6.342], [3.886, 8.082, 8.658], [3.021, 4.227, 11.616], [7.765, 2.615, 11.653], [0.553, 6.667, 11.891], [10.153, 0.402, 9.903], [6.721, 4.658, 10.468], [4.447, 2.524, 8.069], [1.002, 2.716, 5.306], [3.31, 2.887, 12.428], [7.524, 1.699, 14.118], [8.086, 0.843, 8.028], [1.484, 7.885, 9.783], [3.244, 1.565, 8.598], [6.092, 9.52, 7.874], [1.424, 4.268, 11.406], [9.304, 9.105, 8.077], [6.905, 5.936, 6.071], [1.547, 9.244, 5.909], [5.449, 5.414, 8.321], [9.769, 4.477, 8.538], [0.288, 3.91, 7.438], [2.596, 6.413, 6.032], [6.586, 0.404, 12.218], [10.462, 9.365, 5.63], [7.878, 9.764, 10.211], [6.982, 0.121, 7.044], [3.464, 5.442, 12.625], [3.968, 4.372, 10.294], [2.14, 1.703, 5.92], [9.21, 4.765, 11.656], [4.165, 6.902, 12.184], [4.805, 9.402, 8.845], [7.857, 9.764, 5.976], [8.881, 3.443, 9.414], [2.928, 7.917, 11.956], [8.753, 5.523, 7.848], [1.642, 5.239, 5.434], [2.887, 1.422, 11.818], [5.622, 3.816, 6.17], [9.032, 7.354, 6.013], [8.516, 5.862, 6.284], [7.884, 1.327, 12.611], [4.952, 2.414, 6.518], [0.079, 0.248, 11.489], [9.152, 8.893, 6.442], [4.192, 6.049, 6.013], [2.104, 0.169, 5.368], [2.278, 7.878, 5.327], [9.487, 4.816, 5.423], [2.995, 1.688, 10.185], [0.577, 9.247, 11.819], [5.515, 5.344, 6.685], [2.284, 7.912, 8.41], [5.296, 9.492, 10.376], [2.138, 6.531, 7.587], [2.01, 1.713, 7.556], [8.875, 10.316, 9.072], [1.403, 7.952, 11.388], [0.184, 5.28, 11.162], [8.112, 3.897, 10.783], [3.814, 0.082, 8.436], [1.738, 9.137, 7.513], [0.111, 5.404, 9.562], [0.366, 4.965, 18.315], [5.025, 6.606, 10.835], [3.817, 0.494, 12.716], [6.659, 9.542, 11.257], [0.465, 4.179, 5.848], [3.65, 2.209, 5.571], [4.937, 7.112, 13.589], [7.227, 10.045, 24.628], [1.979, 3.034, 24.646], [7.067, 8.474, 20.436], [1.979, 10.038, 24.633], [4.422, 6.531, 24.694], [2.591, 7.981, 20.596], [5.852, 3.034, 23.154], [9.666, 3.038, 24.692], [7.226, 3.041, 24.622], [0.606, 10.039, 23.162], [9.668, 6.541, 24.685], [7.82, 8.018, 16.177], [1.282, 1.203, 11.955], [5.634, 9.954, 15.42], [5.642, 0.442, 18.448], [7.532, 1.342, 18.167], [6.79, 4.708, 20.404], [1.979, 6.541, 24.644], [4.423, 3.028, 24.689], [0.608, 3.04, 23.171], [3.033, 4.005, 20.612], [9.369, 2.46, 18.487], [9.992, 4.788, 22.876], [4.926, 9.32, 17.29], [2.015, 8.286, 22.682], [8.167, 10.247, 19.469], [3.751, 8.144, 18.787], [3.116, 9.731, 16.764], [7.263, 8.288, 22.677], [10.024, 6.257, 19.722], [9.99, 8.29, 22.87], [1.125, 8.04, 19.227], [2.018, 4.791, 22.689], [8.521, 8.289, 24.259], [3.271, 1.281, 24.267], [1.829, 0.934, 20.402], [4.531, 4.618, 16.757], [7.265, 4.796, 22.673], [5.291, 1.316, 20.295], [4.422, 10.031, 24.692], [6.074, 5.514, 18.579], [9.668, 10.039, 24.685], [8.518, 1.289, 24.256], [7.262, 1.289, 22.67], [5.514, 3.497, 14.255], [6.266, 6.605, 20.985], [9.991, 1.292, 22.872], [4.735, 1.282, 22.87], [4.044, 1.907, 16.227], [5.128, 7.311, 16.619], [4.74, 4.785, 22.879], [3.271, 8.281, 24.268], [1.329, 2.988, 20.897], [3.929, 6.175, 18.166], [8.518, 4.788, 24.259], [1.688, 8.503, 17.258], [5.853, 10.034, 23.159], [5.135, 3.379, 21.056], [6.915, 2.52, 16.792], [3.115, 9.938, 20.674], [2.015, 1.293, 22.682], [4.739, 8.282, 22.876], [9.566, 3.827, 15.995], [7.228, 6.54, 24.638], [5.909, 10.016, 21.054], [0.609, 6.539, 23.167], [5.858, 6.535, 23.164], [3.274, 4.782, 24.272], [10.014, 9.567, 19.386], [3.428, 6.05, 20.247], [0.425, 10.065, 21.105], [8.983, 7.881, 20.228], [8.605, 9.317, 14.322], [7.028, 6.632, 17.268], [9.306, 0.624, 12.4], [3.486, 2.013, 19.826], [3.204, 3.335, 16.72], [6.822, 5.641, 15.704], [9.347, 9.337, 15.913], [6.561, 8.155, 18.492], [3.023, 4.24, 18.559], [0.947, 0.29, 18.712], [10.384, 3.477, 17.496], [2.637, 4.044, 15.235], [8.561, 6.193, 17.939], [0.881, 6.491, 21.105], [9.971, 8.47, 17.563], [6.561, 8.359, 14.352], [7.433, 3.539, 15.18], [2.409, 6.71, 16.936], [8.698, 4.921, 20.257], [5.164, 1.274, 14.201], [1.433, 2.613, 17.2], [6.886, 2.479, 19.692], [0.591, 9.226, 15.524], [8.867, 0.346, 16.699], [4.551, 5.263, 14.718], [6.848, 8.36, 12.275]]}, "structure_after_r2SCAN": {"cell_angstrom": [10.5, 10.5, 30.0], "elements": "Si O O Si O O O O O O O O O O Si O O O O Si O Si O Si O O O Si O O Si O Si Si O O O O O Si O O Si Si Si Si Si O O O O O O Si Si O O O Si Si Si Si O O O O O O Si Si O O O O Hf O O Hf Hf O O Hf O O O O O Hf Hf O O Hf Hf O O Hf O O O O O Hf O O O Hf Hf Hf O O Hf O O O Hf O O O O O O O O Hf O Hf Hf Hf Hf O O O O O O O O Hf Hf Hf Hf O O O O Mo O O Mo O Mo O O O Mo O O O O Tm Tm O O Tm O O O O Tm O", "tags": "10011111001101001000000010101101100110010001010000011001001111001111100122122122222111111222112121112121222112121222112211221121211122121222111111111111111111111111111111", "positions_angstrom": [[5.273, 5.262, 9.928], [6.033, 1.217, 6.342], [3.886, 8.082, 8.658], [2.993, 4.227, 11.617], [7.596, 2.461, 11.419], [0.448, 6.645, 11.876], [10.169, 0.451, 9.872], [6.695, 4.68, 10.478], [4.447, 2.524, 8.069], [1.002, 2.716, 5.306], [3.279, 2.889, 12.435], [7.465, 1.824, 13.967], [8.086, 0.843, 8.028], [1.428, 7.869, 9.751], [3.244, 1.565, 8.598], [6.092, 9.52, 7.874], [1.392, 4.252, 11.435], [9.304, 9.105, 8.077], [6.905, 5.936, 6.071], [1.547, 9.244, 5.909], [5.449, 5.414, 8.321], [9.769, 4.477, 8.538], [0.288, 3.91, 7.438], [2.596, 6.413, 6.032], [6.669, 0.19, 12.297], [10.462, 9.365, 5.63], [7.926, 9.771, 10.198], [6.982, 0.121, 7.044], [3.415, 5.476, 12.589], [3.946, 4.362, 10.296], [2.14, 1.703, 5.92], [9.169, 4.611, 11.661], [4.074, 6.944, 12.119], [4.805, 9.402, 8.845], [7.857, 9.764, 5.976], [8.844, 3.431, 9.357], [2.814, 7.931, 11.909], [8.753, 5.523, 7.848], [1.642, 5.239, 5.434], [2.922, 1.42, 11.797], [5.622, 3.816, 6.17], [9.032, 7.354, 6.013], [8.516, 5.862, 6.284], [7.854, 1.301, 12.519], [4.952, 2.414, 6.518], [0.077, 0.265, 11.458], [9.152, 8.893, 6.442], [4.192, 6.049, 6.013], [2.104, 0.169, 5.368], [2.278, 7.878, 5.327], [9.487, 4.816, 5.423], [3.0, 1.721, 10.174], [0.438, 9.221, 11.763], [5.515, 5.344, 6.685], [2.284, 7.912, 8.41], [5.328, 9.481, 10.365], [2.138, 6.531, 7.587], [2.01, 1.713, 7.556], [8.9, 10.334, 9.054], [1.286, 7.934, 11.351], [0.123, 5.223, 11.19], [8.048, 3.824, 10.723], [3.814, 0.082, 8.436], [1.738, 9.137, 7.513], [0.083, 5.37, 9.594], [0.239, 4.857, 18.202], [4.942, 6.624, 10.782], [3.904, 0.515, 12.648], [6.717, 9.428, 11.207], [0.465, 4.179, 5.848], [3.65, 2.209, 5.571], [4.841, 7.232, 13.5], [6.933, 9.945, 24.458], [1.685, 2.934, 24.475], [6.838, 8.378, 20.311], [1.685, 9.938, 24.463], [4.128, 6.431, 24.524], [2.352, 7.862, 20.48], [5.557, 2.934, 22.984], [9.372, 2.938, 24.521], [6.932, 2.941, 24.452], [0.312, 9.939, 22.992], [9.374, 6.441, 24.515], [7.657, 8.107, 16.109], [1.337, 1.123, 11.937], [5.591, 9.965, 15.311], [5.492, 0.418, 18.263], [7.377, 1.324, 17.963], [6.609, 4.629, 20.25], [1.685, 6.441, 24.474], [4.128, 2.929, 24.519], [0.314, 2.94, 23.0], [2.828, 3.902, 20.444], [9.228, 2.398, 18.324], [9.697, 4.688, 22.706], [4.808, 9.298, 17.085], [1.721, 8.186, 22.512], [7.948, 10.227, 19.28], [3.506, 8.134, 18.661], [3.029, 9.709, 16.566], [6.969, 8.188, 22.507], [9.85, 6.232, 19.498], [9.696, 8.19, 22.7], [0.883, 7.936, 19.135], [1.724, 4.691, 22.519], [8.227, 8.189, 24.089], [2.977, 1.181, 24.097], [1.66, 0.806, 20.235], [4.42, 4.581, 16.674], [6.971, 4.696, 22.503], [5.178, 1.263, 20.113], [4.128, 9.931, 24.522], [5.986, 5.481, 18.408], [9.374, 9.939, 24.515], [8.224, 1.189, 24.086], [6.968, 1.189, 22.5], [5.441, 3.628, 14.162], [6.016, 6.53, 20.812], [9.696, 1.192, 22.702], [4.441, 1.182, 22.7], [3.921, 1.911, 16.034], [4.917, 7.249, 16.486], [4.446, 4.685, 22.709], [2.977, 8.181, 24.097], [1.14, 2.879, 20.668], [3.722, 6.172, 18.033], [8.224, 4.688, 24.089], [1.572, 8.577, 17.227], [5.558, 9.935, 22.989], [4.97, 3.291, 20.894], [6.746, 2.456, 16.547], [2.858, 9.807, 20.62], [1.721, 1.194, 22.512], [4.444, 8.182, 22.706], [9.506, 3.799, 15.842], [6.934, 6.44, 24.468], [5.672, 9.924, 20.874], [0.315, 6.439, 22.997], [5.563, 6.435, 22.994], [2.98, 4.682, 24.102], [9.774, 9.501, 19.217], [3.211, 5.974, 20.111], [0.124, 10.071, 20.919], [8.757, 7.842, 20.04], [8.609, 9.265, 14.174], [6.875, 6.638, 17.143], [9.346, 0.749, 12.372], [3.334, 1.89, 19.71], [3.074, 3.329, 16.563], [6.687, 5.753, 15.499], [9.267, 9.316, 15.807], [6.353, 8.097, 18.349], [2.874, 4.17, 18.417], [0.896, 0.025, 18.498], [10.287, 3.387, 17.346], [2.498, 4.103, 15.119], [8.436, 6.134, 17.692], [0.62, 6.365, 20.953], [9.829, 8.376, 17.412], [6.56, 8.391, 14.184], [7.365, 3.65, 15.059], [2.203, 6.709, 16.88], [8.492, 4.922, 20.055], [5.163, 1.365, 14.184], [1.332, 2.519, 17.041], [6.737, 2.471, 19.482], [0.519, 9.265, 15.465], [8.782, 0.333, 16.584], [4.465, 5.384, 14.686], [6.93, 8.159, 12.103]]}, "notes_on_the_results": {"known_limit": "Where our DFT code holds a lanthanide's 4f shell in the core, it uses pslibrary's PAW files with an added f projector. That projector was set by agreement with VASP, so a repeat in VASP isn't wholly independent. "}, "run_times": ["melt and quench of 2 cells with the learned potential PET-MAD, 64 runs (170 atoms): 2,460 to 6,256 s each on 4 vCPUs (AMD EPYC, Intel Xeon).", "r²SCAN relaxation in our DFT code, 127 runs (170 atoms): 142 to 1,276 s each on 16 vCPUs (AMD EPYC, Intel Xeon).", "HSE06 single point in our DFT code, 4 runs (170 atoms): 620 to 1,234 s each on 16 vCPUs (AMD EPYC, Intel Xeon)."]}